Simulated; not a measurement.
{"formula": "PdSe", "space_group": "P4_2/mbc", "property": "the band gap in LAK, TASK, mTASK or HLE17, semilocal stand-ins for a hybrid", "method": {"name": "a meta-GGA made for gaps, starting from the crystal as relaxed in r²SCAN", "program": "VASP 6.6.1", "settings": {"functional": "LAK"}, "run_in": "LAK", "in_general": "Each meta-GGA is self-consistent on the ground state's structure and magnetic order, without spin–orbit coupling. Against measured gaps, our mean signed errors for s–p semiconductors and for insulators over 4.5 eV were: TASK +0.1 and −0.5 eV, mTASK +0.4 and +0.5, LAK −0.2 and −2.4, HLE17 −0.3 and −1.7, and r²SCAN −0.6 and −2.5. All were low for oxides with empty d shells, and TASK averaged −0.7 in oxides and fluorides. VASP gives the levels, and our own scripts find the band edges. Any check in GPAW calls Libxc through a wrapper of our own for LAK and HLE17, and makes some of its PAW files afresh."}, "values": {"band_gap_in_LAK_in_eV": 0.54, "excess_of_the_least_direct_gap_over_the_band_gap_in_LAK_in_eV": 0.12}, "structure": {"cell": {"a": 11.688, "c": 7.057}, "sites": [["Pd", "8g", 0.1128, 0.6128, 0.25], ["Pd", "8h", 0.0448, 0.1303, 0], ["Pd", "8h", 0.2314, 0.3578, 0], ["Se", "8g", 0.4036, 0.9036, 0.25], ["Se", "16i", 0.1103, 0.823, 0.2245]], "relaxed_in": "r²SCAN", "starting_structure": "a measured one from the Crystallography Open Database"}, "notes_on_the_results": {"notes": ["Band gap in LAK, by VASP, on the structure that r²SCAN gave: 0.54 eV, indirect, from Γ to a point near k = (0.47, 0, 0.5). The least direct gap is 0.66 eV, at a point near k = (0.42, 0, 0.5). Here k is in the reciprocal axes of the conventional cell.", "Band gap in r²SCAN itself, by our DFT code in the ground state: 0.35 eV, indirect, from Γ to a point near k = (0.47, 0, 0.5)."]}, "run_times": {"this_calculation": ["VASP, LAK ground state and band-edge search (48 atoms, 24 k-points): 89 min on 16 vCPUs (AMD EPYC)."]}}